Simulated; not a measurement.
{"material": "amorphous SiO₂/largely crystalline HfO₂ with an oxide layer of 75% U and 25% Te", "family": "dipole layers between amorphous silica and largely crystalline hafnia", "design": {"dopant": "Te", "codopant": "U", "share": 75}, "added_cations_1e14_per_cm2": {"Te": 1.81, "U": 5.44}, "method": "Learned potentials made this structure. NEP89 quenched the two films, and PET-MAD relaxed them, and then, with every mass set to 25 u, melted the middle of the stack at 5000 K, held it at 3200 K for 4.5 ps, cooled it to 1400 K in 9 ps and then to 100 K, and relaxed it. r²SCAN at 500 eV (PAW, Γ point, dipole correction) then relaxed it for up to 12 steps, towards 0.12 eV/Å. Atoms tagged 0 stayed where the potentials put them, and those tagged 2 moved as one body. The undoped stacks' and crystalline oxides' values were calculated beforehand in the DFT code, with the same PAW files. A threshold shift is the vacuum step of a blank, which is the same stack with a layer of HfO₂, less this stack's.", "check_against_measurements": "This method missed its check: for six elements, differences between mean shifts were 0.32 V off, where 0.25 was allowed and predicting no change gives 0.44. That supports a large change's direction, and not its size. The other quantities are unchecked. No measured shift was compared for Te. No measured shift was compared for U.", "limits": "There is no silicon channel, gate metal or fixed charge, and the layer was put at the interface by hand. The potentials have no explicit long-range electrostatics. PET-MAD's energies favour large dipoles more than r²SCAN's do, so it probably exaggerates differences between layers. The slab's free faces can set its gap. The melt's height is fixed by an assumed volume for each oxide, which the added thickness mostly repeats.", "note": "This is one small glass. Its step scatters from glass to glass by 0.6 to 1.2 V, depending on the layer, so only the mean of many is a prediction. A state's shares are as the DFT code divides it among the atoms, and another division would give other shares.", "zero_of_the_shifts": "The blank only adds HfO₂ to HfO₂, which should shift nothing, yet its vacuum step lies 0.26 ± 0.05 V from that of the stack with no layer, for an unknown cause. So the zero of these shifts is unsure by about that much, and those from the blank were mostly more negative than the measured ones.", "threshold_shift_of_all_cells_V": {"mean": -0.305, "standard_error": 0.071, "cells": 121, "mean_from_the_stack_with_no_layer": -0.029}, "r2SCAN": {"vacuum_step_hafnia_less_silica_eV": -2.439, "slab_gap_eV": 1.932, "highest_filled_state_shares": {"O": 0.77, "Si": 0.0, "Hf": 0.01, "U": 0.22, "Te": 0.0}, "lowest_empty_state_shares": {"O": 0.09, "Si": 0.0, "Hf": 0.0, "U": 0.9, "Te": 0.0}, "threshold_shift_V": 0.582, "largest_force_left_eV_per_angstrom": 0.672, "dopants": {"Te": {"effective_coordination_number": 3.7, "oxygen_bond_angstrom": 1.984, "share_of_its_oxygens_on_Si": 0.0, "share_of_its_oxygens_on_Hf": 0.88}, "U": {"effective_coordination_number": 4.08, "oxygen_bond_angstrom": 1.976, "share_of_its_oxygens_on_Si": 0.0, "share_of_its_oxygens_on_Hf": 0.45}}, "Si_O_Si_bridges": 47, "oxygens_on_one_Si": 2, "O_O_bonds": 0}, "structure_from_the_learned_potentials": {"cell_angstrom": [10.5, 10.5, 31.0], "elements": "O O Si O Si O O O O O Si Si O O O O O O O Si O O Si O O O O O Si O O O O Si O Si O Si O O Si O O O Si O O O Si O Si Si Si Si Si O O O O O O O O O Si Si Si Si O Si O Si Hf O O O Hf Hf O O O O O O Hf Hf O O O O O O O O O O O O O O O Hf Hf O O Hf Hf O O Hf Hf O O O Hf O O Hf Hf Hf O Hf O O O O O Hf O O Hf Hf O Hf O O O O Hf Hf O O Hf Hf O O O O U O O O O O O U U O O O U O O O O Te O O U O O O U Te", "tags": "000100110111100000111011001101010000010101100100101111111100111110000000112212212121222121111221222222112111122221221122112121122211211112121112111111111111111111111111111111", "positions_angstrom": [[3.497, 2.172, 6.439], [4.709, 10.22, 8.766], [0.591, 2.062, 8.801], [7.478, 2.581, 9.427], [2.102, 1.363, 6.449], [1.678, 7.81, 5.341], [0.608, 2.141, 10.413], [8.518, 2.428, 15.962], [9.574, 1.588, 8.457], [8.581, 0.457, 10.647], [6.987, 4.024, 9.884], [9.474, 5.221, 11.525], [5.741, 3.903, 10.87], [1.025, 2.388, 5.784], [9.637, 4.157, 6.532], [4.038, 8.484, 5.993], [7.383, 0.137, 8.408], [5.687, 0.768, 6.599], [4.762, 8.281, 10.882], [4.392, 4.586, 11.413], [10.314, 6.005, 10.371], [10.448, 8.305, 9.074], [4.592, 1.002, 9.732], [8.163, 4.676, 10.755], [1.365, 6.654, 7.722], [8.922, 6.267, 8.153], [8.275, 7.7, 10.376], [2.329, 7.831, 9.992], [2.509, 8.99, 6.099], [8.736, 9.24, 12.548], [2.26, 10.498, 5.574], [3.234, 1.057, 10.616], [4.19, 7.248, 8.37], [8.236, 1.189, 9.276], [9.948, 6.637, 5.807], [6.011, 10.142, 7.74], [7.526, 5.428, 6.112], [3.867, 7.323, 9.953], [5.747, 3.474, 6.514], [5.182, 9.822, 12.932], [4.978, 2.168, 7.054], [2.75, 5.398, 15.61], [10.278, 3.956, 12.172], [4.911, 2.234, 8.697], [9.001, 5.64, 6.661], [6.659, 7.641, 12.544], [5.216, 6.1, 6.474], [1.629, 1.094, 7.998], [0.31, 2.406, 11.993], [0.963, 3.523, 8.161], [5.154, 8.282, 12.468], [9.463, 7.068, 9.454], [5.665, 0.769, 12.436], [3.141, 2.079, 11.909], [8.182, 7.785, 12.014], [4.0, 5.838, 10.509], [4.139, 7.479, 13.405], [1.737, 2.056, 12.708], [6.573, 4.87, 8.567], [2.074, 9.091, 7.652], [7.206, 0.973, 12.909], [3.193, 3.533, 11.221], [9.779, 1.359, 12.68], [5.781, 0.878, 10.817], [8.575, 0.352, 12.253], [6.244, 4.941, 6.96], [4.938, 7.596, 7.002], [1.471, 7.997, 8.647], [6.199, 8.6, 7.274], [1.042, 6.544, 6.123], [1.518, 5.007, 5.839], [0.704, 3.779, 6.559], [10.006, 9.228, 21.556], [5.804, 4.264, 15.194], [6.379, 6.683, 23.843], [9.879, 4.16, 23.654], [8.692, 8.739, 18.672], [8.129, 5.568, 24.136], [8.125, 9.447, 25.589], [8.227, 10.302, 22.07], [6.379, 4.158, 23.652], [8.143, 5.439, 22.051], [2.879, 6.682, 23.845], [9.964, 10.436, 15.23], [4.628, 5.568, 24.135], [1.127, 0.32, 24.121], [8.132, 7.008, 25.656], [7.041, 8.083, 17.528], [9.878, 1.439, 23.835], [2.913, 5.399, 19.988], [4.928, 3.056, 21.354], [9.992, 7.86, 20.017], [4.223, 7.65, 17.989], [4.626, 9.448, 25.593], [4.629, 7.007, 25.659], [1.156, 5.079, 21.957], [6.376, 9.411, 23.64], [4.627, 4.194, 25.605], [9.879, 6.685, 23.834], [4.626, 1.752, 25.65], [9.879, 9.414, 23.638], [6.379, 8.157, 25.226], [6.431, 4.55, 21.401], [1.164, 7.899, 21.886], [2.879, 9.408, 23.639], [4.439, 6.765, 19.777], [1.005, 6.491, 20.25], [1.096, 10.495, 21.829], [2.093, 2.42, 18.568], [1.127, 5.568, 24.134], [9.879, 8.156, 25.221], [1.129, 4.194, 25.606], [1.128, 1.751, 25.652], [4.241, 3.739, 17.395], [2.879, 8.157, 25.226], [2.878, 1.435, 23.834], [4.591, 5.455, 22.044], [1.062, 1.184, 19.756], [9.878, 2.901, 25.233], [6.378, 2.901, 25.232], [7.842, 3.154, 20.944], [8.338, 1.566, 19.737], [8.127, 4.194, 25.608], [1.44, 2.039, 15.975], [2.877, 4.158, 23.65], [4.559, 4.864, 12.963], [10.137, 5.1, 19.888], [4.627, 0.319, 24.12], [1.124, 7.007, 25.656], [6.378, 1.435, 23.837], [9.666, 4.106, 21.454], [3.032, 4.159, 21.574], [8.128, 1.752, 25.654], [6.402, 9.582, 21.433], [6.901, 9.782, 15.297], [10.173, 2.26, 20.822], [2.826, 10.456, 19.871], [1.127, 9.447, 25.592], [4.402, 5.908, 14.588], [8.128, 0.322, 24.12], [4.475, 0.245, 21.874], [7.397, 8.495, 20.189], [2.78, 9.141, 21.476], [2.878, 2.901, 25.23], [2.591, 2.257, 21.018], [9.482, 7.609, 17.18], [1.822, 8.286, 16.227], [5.741, 1.635, 16.341], [2.405, 3.555, 16.895], [2.498, 7.984, 19.792], [5.15, 10.148, 18.473], [4.451, 1.787, 12.857], [4.698, 8.243, 21.179], [3.849, 9.918, 16.326], [5.734, 6.946, 15.625], [6.63, 3.422, 16.675], [6.013, 10.076, 16.825], [6.496, 0.805, 20.388], [7.236, 2.718, 18.388], [5.98, 5.547, 19.77], [0.715, 6.494, 16.31], [8.97, 6.428, 12.533], [0.067, 6.466, 14.648], [1.342, 6.501, 18.108], [0.583, 4.323, 16.733], [4.396, 1.495, 20.319], [9.946, 2.013, 18.328], [1.086, 10.36, 17.941], [2.788, 9.116, 17.8], [9.702, 10.384, 19.883], [7.67, 5.332, 16.908], [8.12, 0.066, 17.888], [9.974, 1.136, 16.56], [7.598, 7.01, 16.016]]}, "structure_after_r2SCAN": {"cell_angstrom": [10.5, 10.5, 31.0], "elements": "O O Si O Si O O O O O Si Si O O O O O O O Si O O Si O O O O O Si O O O O Si O Si O Si O O Si O O O Si O O O Si O Si Si Si Si Si O O O O O O O O O Si Si Si Si O Si O Si Hf O O O Hf Hf O O O O O O Hf Hf O O O O O O O O O O O O O O O Hf Hf O O Hf Hf O O Hf Hf O O O Hf O O Hf Hf Hf O Hf O O O O O Hf O O Hf Hf O Hf O O O O Hf Hf O O Hf Hf O O O O U O O O O O O U U O O O U O O O O Te O O U O O O U Te", "tags": "000100110111100000111011001101010000010101100100101111111100111110000000112212212121222121111221222222112111122221221122112121122211211112121112111111111111111111111111111111", "positions_angstrom": [[3.497, 2.172, 6.439], [4.709, 10.22, 8.766], [0.591, 2.062, 8.801], [7.512, 2.592, 9.46], [2.102, 1.363, 6.449], [1.678, 7.81, 5.341], [0.632, 2.151, 10.414], [9.134, 2.648, 16.127], [9.574, 1.588, 8.457], [8.591, 0.438, 10.64], [6.987, 4.028, 9.886], [9.476, 5.217, 11.531], [5.702, 3.824, 10.809], [1.025, 2.388, 5.784], [9.637, 4.157, 6.532], [4.038, 8.484, 5.993], [7.383, 0.137, 8.408], [5.687, 0.768, 6.599], [4.729, 8.349, 10.917], [4.542, 4.664, 11.533], [10.309, 5.973, 10.356], [10.448, 8.305, 9.074], [4.611, 1.018, 9.735], [8.108, 4.723, 10.815], [1.365, 6.654, 7.722], [8.922, 6.267, 8.153], [8.307, 7.699, 10.383], [2.337, 7.81, 9.989], [2.509, 8.99, 6.099], [8.778, 9.252, 12.566], [2.26, 10.498, 5.574], [3.28, 1.239, 10.634], [4.19, 7.248, 8.37], [8.236, 1.189, 9.276], [9.948, 6.637, 5.807], [6.011, 10.142, 7.74], [7.526, 5.428, 6.112], [3.888, 7.344, 9.966], [5.747, 3.474, 6.514], [5.284, 9.847, 12.971], [4.978, 2.168, 7.054], [3.529, 5.428, 15.701], [10.273, 3.944, 12.17], [4.911, 2.234, 8.697], [9.001, 5.64, 6.661], [6.714, 7.64, 12.502], [5.216, 6.1, 6.474], [1.629, 1.094, 7.998], [0.34, 2.404, 11.99], [0.963, 3.523, 8.161], [5.227, 8.328, 12.468], [9.478, 7.058, 9.444], [5.719, 0.794, 12.444], [3.192, 2.168, 11.99], [8.247, 7.794, 12.011], [4.113, 5.907, 10.623], [4.36, 7.513, 13.54], [1.756, 2.053, 12.724], [6.573, 4.87, 8.567], [2.074, 9.091, 7.652], [7.26, 1.014, 12.9], [3.242, 3.718, 11.575], [9.822, 1.343, 12.674], [5.792, 0.853, 10.826], [8.612, 0.36, 12.241], [6.244, 4.941, 6.96], [4.938, 7.596, 7.002], [1.471, 7.997, 8.647], [6.199, 8.6, 7.274], [1.042, 6.544, 6.123], [1.518, 5.007, 5.839], [0.704, 3.779, 6.559], [10.834, 9.654, 21.71], [6.37, 4.324, 15.366], [7.226, 7.092, 24.004], [10.726, 4.569, 23.814], [9.582, 9.001, 18.753], [8.976, 5.976, 24.296], [8.972, 9.856, 25.749], [9.066, 10.715, 22.237], [7.226, 4.567, 23.812], [8.976, 5.842, 22.214], [3.726, 7.091, 24.005], [10.638, 10.716, 15.36], [5.476, 5.977, 24.296], [1.974, 0.729, 24.281], [8.979, 7.417, 25.816], [7.843, 8.287, 17.641], [10.725, 1.848, 23.996], [3.76, 5.774, 20.167], [5.737, 3.432, 21.424], [10.915, 8.314, 20.148], [4.988, 7.972, 18.137], [5.473, 9.857, 25.753], [5.476, 7.416, 25.819], [2.006, 5.469, 22.133], [7.223, 9.82, 23.8], [5.474, 4.603, 25.765], [10.726, 7.094, 23.994], [5.474, 2.161, 25.81], [10.726, 9.823, 23.798], [7.227, 8.566, 25.386], [7.279, 4.926, 21.567], [1.987, 8.318, 22.094], [3.726, 9.817, 23.799], [5.3, 7.147, 19.978], [1.872, 6.904, 20.483], [1.928, 10.915, 21.988], [3.062, 2.347, 18.472], [1.975, 5.977, 24.294], [10.726, 8.564, 25.381], [1.976, 4.603, 25.766], [1.975, 2.16, 25.812], [5.041, 4.135, 17.756], [3.726, 8.566, 25.386], [3.725, 1.844, 23.994], [5.434, 5.834, 22.2], [1.851, 1.51, 19.844], [10.726, 3.31, 25.394], [7.225, 3.31, 25.392], [8.713, 3.534, 21.17], [9.166, 1.99, 19.946], [8.974, 4.603, 25.768], [2.126, 2.536, 15.946], [3.724, 4.567, 23.81], [5.064, 4.958, 13.016], [10.94, 5.581, 20.082], [5.474, 0.728, 24.28], [1.971, 7.416, 25.816], [7.225, 1.844, 23.998], [10.524, 4.53, 21.617], [3.881, 4.541, 21.717], [8.975, 2.161, 25.814], [7.261, 9.976, 21.528], [7.299, 10.028, 15.48], [11.066, 2.726, 20.885], [3.564, 10.746, 19.969], [1.974, 9.856, 25.752], [5.083, 6.048, 14.616], [8.975, 0.73, 24.28], [5.279, 0.657, 21.978], [8.326, 8.901, 20.327], [3.641, 9.548, 21.659], [3.725, 3.31, 25.39], [3.405, 2.664, 21.021], [10.272, 7.731, 17.304], [2.635, 8.324, 16.227], [6.319, 1.896, 16.784], [3.481, 3.509, 16.86], [3.455, 8.281, 20.111], [6.164, 10.293, 18.882], [4.506, 1.796, 12.912], [5.6, 8.634, 21.391], [4.432, 10.326, 16.828], [6.508, 7.08, 15.609], [7.324, 3.672, 16.876], [6.695, 10.262, 17.138], [7.364, 1.235, 20.561], [8.056, 3.096, 18.601], [6.855, 5.938, 19.953], [1.519, 6.522, 16.599], [9.051, 6.454, 12.56], [0.556, 6.044, 15.144], [2.189, 7.225, 18.367], [1.912, 4.695, 17.496], [5.175, 1.866, 20.402], [10.754, 2.324, 18.406], [1.594, 10.443, 18.014], [3.315, 9.183, 17.94], [10.508, 10.816, 20.057], [8.386, 5.552, 16.937], [8.965, 0.278, 17.926], [10.655, 1.39, 16.69], [8.344, 7.242, 16.088]]}, "run_times": ["melt and quench of 2 cells with the learned potential PET-MAD, 64 runs (174 atoms): 2,227 to 6,177 s each on 4 vCPUs (AMD EPYC, Intel Xeon).", "r²SCAN relaxation, 127 runs (174 atoms): 573 to 6,241 s each on 16 vCPUs (AMD EPYC, Intel Xeon).", "HSE06 single point, 4 runs (174 atoms): 844 to 1,177 s each on 16 vCPUs (AMD EPYC)."]}